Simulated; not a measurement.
{"reaction": "ZnMe(CH2tBu) → ZnMe + CH2tBu", "what": "Loss of CH2tBu from methyl(neopentyl)zinc as a radical, in the gas", "ligands": {"Me": "methyl", "CH2tBu": "neopentyl"}, "about": "Each species is calculated as one uncharged molecule in vacuum, in its lowest form found, whatever its form in a real solid, liquid or vapour. Molecules are chosen to fill series, and some have never been made.", "series": ["Loss of X from ZnMeX as a radical, in the gas"], "method": {"program": "The DFT code, in Gaussian basis sets, with all electrons and scalar relativity (X2C).", "structures": "Shapes, conformers and spins were searched with the learned potential OrbMol-v2. The lowest few of each spin were then relaxed in PBE0-D3(BJ), which also gave the harmonic vibrations. That used x2c-TZVPPall on C and H, and the energies' basis on other atoms.", "energies": "Single points on those structures, each with a search for lower electronic states, in x2c-TZVPPall (quadruple zeta from K on) with added diffuse functions, and with no counterpoise correction. Open shells are unrestricted, and so is a singlet where that lowers it. Each species has the spin that is lowest in ωB97M-V, which is the main method. ωB97M(2) is a double hybrid.", "CCSD(T)": "On restricted Hartree–Fock orbitals, in x2c-TZVPPall, plus MP2's change on going to x2c-QZVPPall with added diffuse functions. Hf to Hg instead have cc-pwCVTZ-PP and cc-pwCVQZ-PP, with core potentials. The valence is correlated, with any shells just under it, and the rest is frozen. It isn't extrapolated to a complete basis.", "thermal_terms": "An ideal gas at 1 bar, of rigid rotors with PBE0-D3(BJ)'s unscaled harmonic vibrations. The entropy of modes under about 100 cm⁻¹ is damped by Grimme's formula. Only one conformer counts, so entropies and free energies of floppy molecules are rough. All the methods share these terms, and the spin–orbit shift.", "charges_and_bond_orders": "Intrinsic charges and spin populations come from the DFT code's own form of intrinsic atomic orbitals, and bond orders are Wiberg–Mayer indices in similar orbitals.", "spin_orbit_coupling": "Only degenerate radicals' first-order lowering is counted, from their PBE0 orbitals, or for a free atom from the DFT code's built-in PBE atom."}, "check_against_measurements": "Bonds like this one missed the check: ωB97M-V puts the first bonds of ZnEt2, CdMe2 and HgMe2 15 to 26% over their measured values, and CCSD(T) is high too. On 36 measured main-group bond enthalpies (nearly all to H, halogens or alkyls, and none of them to Ga or In), ωB97M-V is off by a mean of 10 kJ/mol (3.1%), and passes the marks that were set beforehand.", "check_of_the_search": "Of 139 random reactions that were searched again, with 2.5 times the effort and other random starts, 0 of 263 species and 2 of 32 saddles came out over 4 kJ/mol lower. The largest fall in a barrier was 41 kJ/mol (13%). The reaction enthalpies moved by a mean of 0.1 kJ/mol (0.04%). That leaves out 1 whose repeat hadn't ended.", "products_less_reactants": {"enthalpy_at_298_K_kJ_per_mol": {"ωB97M-V": 295.2, "PBE0-D3(BJ)": 279.7, "r²SCAN-D4": 272.0, "ωB97M(2)": 303.3, "CCSD(T)": 312.3}, "agreement": "The 5 values agree on its sign. They span 40 kJ/mol, or 14% of ωB97M-V's.", "its_parts_kJ_per_mol": {"ωB97M-V electronic energy": 306.4, "spin–orbit shift": 0.0, "PBE0-D3(BJ) zero-point energy": -13.2, "heating to 298 K": 1.9}, "PBE0-D3(BJ)_entropy_at_298_K_J_per_mol_K": 169, "ωB97M-V_Gibbs_energy_at_1_bar_kJ_per_mol": {"298 K": 245, "500 K": 208, "700 K": 171}, "D3(BJ)_dispersion's_part_of_PBE0's_value_kJ_per_mol": 9.8}, "the_broken_bond_in_PBE0-D3(BJ)": {"ligand": "CH2tBu", "distances_Å": {"Zn–C": 1.941}, "bond_order": 0.54, "relaxed_force_constant_N_per_m": 218, "ligand's_intrinsic_charge_e": -0.57, "ligand's_Bader_charge_e": -0.4, "electronic_energy_to_part_the_unrelaxed_fragments_kJ_per_mol": 331, "their_relaxation_afterwards_kJ_per_mol": {"the rest": -3, "the ligand": -36}}, "ceilings_on_the_rate": {"method": "A rough ceiling, as no path was searched: the equilibrium constant, times the rate at which the two products would rejoin if every collision of hard spheres 5 Å across did so, and at most kT/h. A barrier to rejoining, a change of spin or the need to line up makes the real rate lower, perhaps by powers of ten. It's the forward rate alone, in the high-pressure limit, so a small molecule at a reactor's pressure can be far slower, and a surface far faster. The rates aren't checked against measurements, and an error of 10 kJ/mol changes one 8-fold at 300 °C. The methods share their entropies, whose error can be tenfold too, and isn't in the spread.", "200 °C": {"log10_of_the_rate_per_s": {"ωB97M-V": -13.7, "PBE0-D3(BJ)": -12.0, "r²SCAN-D4": -11.1, "ωB97M(2)": -14.6, "CCSD(T)": -15.6}, "spread_across_methods_in_powers_of_ten": 4.5, "in_ωB97M-V": {"set_by": "the products' parting", "ΔH_kJ_per_mol": 295, "log10_of_the_prefactor_of_exp(−ΔH/RT)_per_s": 18.8}}, "300 °C": {"log10_of_the_rate_per_s": {"ωB97M-V": -8.0, "PBE0-D3(BJ)": -6.6, "r²SCAN-D4": -5.9, "ωB97M(2)": -8.7, "CCSD(T)": -9.5}, "spread_across_methods_in_powers_of_ten": 3.7, "in_ωB97M-V": {"set_by": "the products' parting", "ΔH_kJ_per_mol": 294, "log10_of_the_prefactor_of_exp(−ΔH/RT)_per_s": 18.8}}, "400 °C": {"log10_of_the_rate_per_s": {"ωB97M-V": -3.9, "PBE0-D3(BJ)": -2.7, "r²SCAN-D4": -2.1, "ωB97M(2)": -4.6, "CCSD(T)": -5.3}, "spread_across_methods_in_powers_of_ten": 3.1, "in_ωB97M-V": {"set_by": "the products' parting", "ΔH_kJ_per_mol": 293, "log10_of_the_prefactor_of_exp(−ΔH/RT)_per_s": 18.8}}}, "species": [{"species": "ZnMe(CH2tBu)", "name": "methyl(neopentyl)zinc", "formula": "C6H14Zn", "spin": "singlet", "starts_relaxed": {"by the learned potential": 32, "by DFT, until clearly higher": 1}, "in_PBE0-D3(BJ)": {"bonds_to_the_centre": [{"ligand": "Me", "count": 1, "distances_Å": {"Zn–C": 1.928}, "bond_order": 0.55, "relaxed_force_constant_N_per_m": 227, "ligand's_intrinsic_charge_e": -0.59}, {"ligand": "CH2tBu", "count": 1, "distances_Å": {"Zn–C": 1.941}, "bond_order": 0.54, "relaxed_force_constant_N_per_m": 218, "ligand's_intrinsic_charge_e": -0.57}], "angles_degrees": {"C–Zn–C": [180]}, "centre's_charge_e": {"intrinsic": 1.16, "Bader": 0.81}, "dipole_moment_D": 0.26, "highest_filled_level_eV": -6.83, "orbital_gap_eV": 6.48, "zero_point_energy_kJ_per_mol": 482.2, "entropy_at_298_K_J_per_mol_K": 424, "strongest_harmonic_infrared_bands_[cm⁻¹,km/mol]": [[718, 37], [3017, 64], [3025, 40], [3094, 82], [3114, 122]], "atoms_Å": "Zn 0.000 0.000 0.000; C -1.602 -1.039 -0.268; H -2.484 -0.394 -0.303; H -1.749 -1.758 0.542; H -1.561 -1.598 -1.206; C 2.831 3.232 0.154; C 1.504 2.524 -0.121; C 0.404 3.205 0.688; C 1.181 2.643 -1.608; C 1.612 1.046 0.276; H 2.783 4.290 -0.122; H 3.090 3.172 1.214; H 3.642 2.771 -0.414; H 0.338 4.269 0.450; H 0.593 3.111 1.761; H -0.575 2.759 0.481; H 1.136 3.689 -1.921; H 1.940 2.143 -2.215; H 0.213 2.188 -1.842; H 1.895 0.973 1.333; H 2.431 0.577 -0.283"}}, {"species": "ZnMe", "name": "methylzinc", "formula": "CH3Zn", "spin": "doublet", "⟨S²⟩_in_ωB97M-V": 0.756, "starts_relaxed": {"by the learned potential": 16, "by DFT, until clearly higher": 3}, "in_PBE0-D3(BJ)": {"bonds_to_the_centre": [{"ligand": "Me", "count": 1, "distances_Å": {"Zn–C": 2.005}, "bond_order": 0.64, "relaxed_force_constant_N_per_m": 138, "ligand's_intrinsic_charge_e": -0.57}], "centre's_charge_e": {"intrinsic": 0.57, "Bader": 0.32}, "centre's_intrinsic_spin_population": 0.57, "dipole_moment_D": 0.25, "highest_filled_level_eV": -5.12, "orbital_gap_eV": 2.98, "zero_point_energy_kJ_per_mol": 89.6, "entropy_at_298_K_J_per_mol_K": 254, "strongest_harmonic_infrared_bands_[cm⁻¹,km/mol]": [[452, 9], [1099, 5], [1432, 8], [3048, 14], [3156, 14]], "atoms_Å": "Zn 0.000 0.000 0.000; C -0.576 1.167 -1.526; H -1.552 1.592 -1.293; H -0.636 0.559 -2.429; H 0.159 1.962 -1.656"}}, {"species": "CH2tBu", "name": "neopentyl radical", "formula": "C5H11", "smiles": "[CH2]C(C)(C)C", "spin": "doublet", "⟨S²⟩_in_ωB97M-V": 0.753}], "run_times": ["search over shapes, conformers and spins, with the learned potential OrbMol-v2, 3 runs (5 to 21 atoms): 18 to 100 s each on 4 vCPUs (AMD EPYC).", "PBE0-D3(BJ) relaxations and vibrations, in the DFT code (21 atoms): 163 s on 8 vCPUs (AMD EPYC).", "single points in four functionals, with PBE0's charges and bond orders, in the DFT code (21 atoms): 116 s on 8 vCPUs (AMD EPYC).", "PBE0-D3(BJ) relaxations and vibrations, in the DFT code, 2 runs (5 to 16 atoms): 45 to 80 s each on 4 vCPUs (AMD EPYC).", "single points in four functionals, with PBE0's charges and bond orders, in the DFT code, 2 runs (5 to 16 atoms): 32 to 75 s each on 4 vCPUs (AMD EPYC).", "CCSD(T) in a triple-zeta basis, and MP2 in a quadruple-zeta one, in the DFT code, 2 runs (16 to 21 atoms): 175 to 660 s each on 16 vCPUs (AMD EPYC).", "CCSD(T) in a triple-zeta basis, and MP2 in a quadruple-zeta one, in the DFT code (5 atoms): 20 s on 4 vCPUs (AMD EPYC).", "PBE0-D3(BJ) single points of the two unrelaxed fragments, in the DFT code (5 atoms): 8 s on 4 vCPUs (AMD EPYC)."]}